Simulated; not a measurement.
{"formula": "Ba10Bi7Sb3O30", "space_group": "P-1", "property": "point defect", "of": {"defect": "N on O's site", "site": ["O", "2i", 0.3711, 0.5729, 0.1238]}, "method": {"name": "DD-RSH-CAM supercell at one k-point, with the atoms held where r²SCAN left them after a search in PBEsol, and corrected for its size", "program": "VASP 6.6.1, with our DFT code for the band gap and the permittivities, and pydefect 0.10.1 for the correction", "known_error": "Four deep acceptors' levels were 0.4 to 1.2 eV deeper than measured."}, "notes": ["Only the nearest neighbours are listed, so longer bonds may be left out.", "In our tests on nine oxides of Zn, Cd or main-group metals, DD-RSH-CAM's gap was always wider than the measured one, by 0.7 eV on average. So this gap may be too wide, and levels may lie nearer one edge or both than is given."], "caution": "Some of these results are doubtful; see the notes after them.", "structure": {"cell": {"a": 6.1, "b": 10.535, "c": 13.719, "alpha": 74.85, "beta": 76.59, "gamma": 73.22}, "sites": [["Ba", "2i", 0.0001, 0.25, 0.7437], ["Ba", "2i", 0.204, 0.1497, 0.4513], ["Ba", "2i", 0.2004, 0.6545, 0.945], ["Ba", "2i", 0.3946, 0.0508, 0.1533], ["Ba", "2i", 0.4054, 0.553, 0.6477], ["Bi", "1a", 0, 0, 0], ["Bi", "2i", 0.1951, 0.3995, 0.2023], ["Bi", "2i", 0.3973, 0.8006, 0.4022], ["Bi", "2i", 0.399, 0.3007, 0.8996], ["Sb", "1g", 0, 0.5, 0.5], ["Sb", "2i", 0.1989, 0.9017, 0.6993], ["O", "2i", -0.0101, 0.7774, 0.7216], ["O", "2i", 0.0548, 0.9415, 0.352], ["O", "2i", 0.0799, 0.9306, 0.8433], ["O", "2i", 0.118, 0.4745, 0.3561], ["O", "2i", 0.1486, 0.4739, 0.8412], ["O", "2i", 0.1622, 0.1796, 0.9225], ["O", "2i", 0.1994, 0.6306, 0.4775], ["O", "2i", 0.2741, 0.3312, 0.0514], ["O", "2i", 0.2601, 0.3455, 0.548], ["O", "2i", 0.3183, 0.8732, 0.5558], ["O", "2i", 0.3493, 0.8711, 0.043], ["O", "2i", 0.3711, 0.5729, 0.1238], ["O", "2i", 0.4032, 0.03, 0.6754], ["O", "2i", 0.4523, 0.7458, 0.7496], ["O", "2i", 0.4759, 0.7319, 0.2515]], "relaxed_in": "r²SCAN", "starting_structure": "a guess, made by putting other elements into another crystal's structure, and relaxing or resizing it with learned potentials"}, "values": {"host_band_gap_eV": 1.93, "stable_charges": null, "transition_levels": [{"charges": "+1/-1", "above_valence_band_eV": null, "below_conduction_band_eV": null}]}, "ground_state": {"method": "r²SCAN", "program": "our DFT code", "energy_above_hull_meV_per_atom": 2, "magnetic_order": "none"}, "notes_on_the_results": {"notes": ["Charges from +1 to −1 were calculated, in a supercell of 100 atoms whose images lie 10.5 Å apart. There, at one mean-value k-point, away from Γ, VASP relaxed twelve defect structures with PBEsol, and then, with r²SCAN, the best at each charge that the defect held. A relaxation stops, often at its first step in the second functional, once it is predicted to gain under 4 meV more in the first or 8 meV in the second, and that gain is counted. One that runs out of steps may have up to 50 meV left. The size correction (after Kumagai and Oba) uses a static permittivity of 29 to 35 by axis. Of three sites it is on the one that is lowest at a charge of −1, by 0.19 and 0.20 eV in PBEsol. Its other charges were started only there, and on another site its levels may differ. Of the 15 sites that O has, only three were calculated.", "VASP then ran DD-RSH-CAM on two of the defect's structures and on the perfect cell, with the atoms held. Those are the states that were stable in r²SCAN or might become so, and the hybrid hasn't tested any other charge. The valence-band top is the perfect cell's highest level, moved by r²SCAN's step from its k-point to the true top, and the gap of 1.9 eV is DD-RSH-CAM's by our DFT code. These values leave out spin–orbit coupling, which narrows the ground state's gap by 0.10 eV. DD-RSH-CAM's share of exact exchange falls from 100% at short range to 17% at long range, which is the inverse of the crystal's electronic permittivity, and is half way between at 0.4 Å.", "As the Fermi level rises through the gap, the defect's charge seems to go from +1 to −1. (+1/−1) isn't settled: at a charge of 0, the search for a trapped hole found only one that has at most a quarter of its orbital on any one atom, and whose depth this method can't give. Whatever that state's energy, the charges +1 and −1 cross 0.48 eV above the valence-band top and 1.44 eV below the conduction-band bottom, so the acceptor level is at least that deep. The charge of +1 may not be stable at all, since the state at a charge of 0 may lie lower.", "Counting from the valence-band top, the study from r²SCAN's energies, in HSE06's gap of 1.5 eV, has (+1/−1) unsettled at 0.09 eV. Not all of that study's levels are settled.", "At a charge of −1, it has 2 Bi at 2.09 to 2.17 Å, where O had 2 Bi at 2.12 to 2.28 Å. At a charge of +1, it has 1 O at 1.55 Å and 1 Bi at 2.12 Å, where O had 2 Bi at 2.12 to 2.28 Å (of which 1 Bi is now 2.59 Å away), and lies 1.1 Å off the site.", "At a charge of +1, DD-RSH-CAM leaves a force of 0.8 eV/Å, net of any in the perfect cell, on an atom, so that state might gain up to some tenths of an eV by relaxing.", "The remaining notes are on the crystal's structure and ground state.", "At its size, the gap in r²SCAN is typically 20 to 40% too narrow, by our tests, and can be under half the real one."]}, "run_times": {"this_property": ["Our DFT code, r²SCAN DFPT permittivity and Born charges with their ground state (50 atoms, 30 k-points, further k-points of its own for the field's response): 9.4 min on 16 vCPUs (Intel Xeon).", "Our DFT code, RPA@r²SCAN dielectric matrix at one q-point with its ground state (50 atoms, 2 k-points, 3,349 empty bands, 100 eV screening cutoff): 4.6 min on 16 vCPUs (Intel Xeon).", "Our DFT code, DD-RSH-CAM single point (50 atoms, 8 k-points): 5.6 min on 32 vCPUs (Intel Xeon).", "Our DFT code, DD-RSH-CAM's screened stand-in single point with band energies (50 atoms, 8 k-points, bands at 6 k-points): 12 min on 32 vCPUs (Intel Xeon).", "Our DFT code, r²SCAN single point (50 atoms, 16 k-points): 26 s on 16 vCPUs (Intel Xeon).", "Our DFT code, HSE06 single point with band energies (50 atoms, 8 k-points, bands at 6 k-points): 12 min on 32 vCPUs (Intel Xeon).", "Our DFT code, r²SCAN single point with band energies (50 atoms, 30 k-points, bands at 4 k-points): 21 s on 16 vCPUs (AMD EPYC).", "Our DFT code, r²SCAN DFPT Γ-point phonons, permittivity and Born charges with their ground state (50 atoms, 30 k-points, further k-points of its own for the field's response): 12 min on 16 vCPUs (AMD EPYC).", "pydefect, finite-size charge corrections, 21 runs: 2 to 5 s each on 4 vCPUs, summing to 53 s.", "Its runs, timed or not, include those on the perfect crystal, and the semilocal search for the defect's structures."]}}